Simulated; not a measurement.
{"material": "amorphous SiO₂/largely crystalline HfO₂ with an oxide layer of Be", "family": "dipole layers between amorphous silica and largely crystalline hafnia", "design": {"dopant": "Be", "codopant": null, "share": 50}, "added_cations_1e14_per_cm2": {"Be": 7.26}, "method": "Learned potentials made this structure. NEP89 quenched the two films, and PET-MAD relaxed them, and then, with every mass set to 25 u, melted the middle of the stack at 5000 K, held it at 3200 K for 4.5 ps, cooled it to 1400 K in 9 ps and then to 100 K, and relaxed it. r²SCAN at 500 eV (PAW, Γ point, dipole correction) then relaxed it for up to 12 steps, towards 0.12 eV/Å. Atoms tagged 0 stayed where the potentials put them, and those tagged 2 moved as one body. The undoped stacks' and crystalline oxides' values were calculated beforehand in the DFT code, with the same PAW files. A threshold shift is the vacuum step of a blank, which is the same stack with a layer of HfO₂, less this stack's.", "check_against_measurements": "This method missed its check: for six elements, differences between mean shifts were 0.32 V off, where 0.25 was allowed and predicting no change gives 0.44. That supports a large change's direction, and not its size. The other quantities are unchecked. No measured shift was compared for Be.", "limits": "There is no silicon channel, gate metal or fixed charge, and the layer was put at the interface by hand. The potentials have no explicit long-range electrostatics. PET-MAD's energies favour large dipoles more than r²SCAN's do, so it probably exaggerates differences between layers. The slab's free faces can set its gap. The melt's height is fixed by an assumed volume for each oxide, which the added thickness mostly repeats.", "note": "This is one small glass. Its step scatters from glass to glass by 0.6 to 1.2 V, depending on the layer, so only the mean of many is a prediction. A state's shares are as the DFT code divides it among the atoms, and another division would give other shares.", "zero_of_the_shifts": "The blank only adds HfO₂ to HfO₂, which should shift nothing, yet its vacuum step lies 0.26 ± 0.05 V from that of the stack with no layer, for an unknown cause. So the zero of these shifts is unsure by about that much, and those from the blank were mostly more negative than the measured ones.", "threshold_shift_of_all_cells_V": {"mean": 0.151, "standard_error": 0.078, "cells": 127, "mean_from_the_stack_with_no_layer": 0.411}, "r2SCAN": {"vacuum_step_hafnia_less_silica_eV": -2.543, "slab_gap_eV": 3.512, "highest_filled_state_shares": {"O": 0.94, "Si": 0.04, "Hf": 0.0, "Be": 0.02}, "lowest_empty_state_shares": {"O": 0.39, "Si": 0.0, "Hf": 0.61, "Be": 0.0}, "threshold_shift_V": 1.178, "largest_force_left_eV_per_angstrom": 0.116, "dopants": {"Be": {"effective_coordination_number": 3.22, "oxygen_bond_angstrom": 1.589, "share_of_its_oxygens_on_Si": 0.55, "share_of_its_oxygens_on_Hf": 0.64}}, "Si_O_Si_bridges": 40, "oxygens_on_one_Si": 16, "O_O_bonds": 0}, "structure_from_the_learned_potentials": {"cell_angstrom": [10.5, 10.5, 28.0], "elements": "O O O O O Si Si O Si Si Si Si O O O O O O Si O O O Si O Si Si O Si Si O O O O O O Si O O O O Si O O O O Si Si Si O O O Si Si Si O O O O O O O Si O O O Si O O Si Si O O Hf O O O Hf Hf O O O O Hf O O Hf O O Hf O Hf O O O Hf O O O O O Hf Hf O O O O O O O Hf O O O O O O O Hf Hf Hf Hf O O O O O Hf O O Hf Hf O O Hf Hf O O Hf Hf O Hf Hf O O O O O O Be Be Be Be Be O O Be O O Be Be", "tags": "0001110111010010110000111011001110100011000101001010110000100111100011111221121121211121112222111222211222222112111211222111222222121121121112211111111111111111", "positions_angstrom": [[0.65, 7.372, 8.852], [7.923, 1.244, 9.081], [8.606, 9.774, 6.068], [4.122, 4.448, 15.455], [2.712, 4.806, 11.524], [8.147, 6.541, 10.144], [7.054, 9.508, 6.511], [7.084, 6.391, 11.363], [8.243, 2.772, 9.411], [5.765, 5.547, 11.746], [3.577, 5.791, 7.443], [4.479, 10.486, 11.355], [9.646, 9.429, 8.376], [1.666, 3.479, 5.516], [8.971, 7.903, 10.346], [0.365, 2.667, 7.614], [0.414, 4.2, 12.272], [4.737, 9.1, 12.34], [6.63, 6.561, 7.246], [2.725, 1.775, 7.138], [2.504, 6.864, 6.844], [7.392, 6.573, 8.691], [1.301, 10.395, 15.194], [1.52, 1.079, 11.787], [7.081, 3.096, 12.112], [6.426, 0.661, 8.818], [5.652, 0.363, 10.246], [9.619, 4.08, 11.373], [10.016, 9.482, 6.808], [9.395, 3.806, 5.743], [9.625, 2.888, 10.257], [9.222, 5.355, 10.436], [4.13, 1.132, 12.418], [0.58, 0.2, 6.625], [6.975, 1.639, 12.814], [1.262, 1.297, 7.627], [8.175, 3.65, 8.056], [7.003, 2.709, 5.817], [7.038, 3.143, 10.48], [3.278, 7.264, 10.896], [0.353, 3.848, 6.468], [1.536, 0.612, 9.056], [5.041, 6.431, 7.535], [3.206, 10.004, 10.504], [3.737, 4.37, 6.697], [1.889, 4.431, 12.844], [5.783, 1.675, 6.126], [3.136, 2.977, 6.132], [8.497, 3.761, 12.505], [4.432, 2.27, 5.399], [10.453, 0.722, 15.817], [7.929, 3.869, 6.47], [3.369, 5.756, 10.392], [1.683, 0.067, 10.574], [6.676, 9.743, 8.084], [6.801, 7.912, 6.341], [5.627, 1.62, 7.761], [6.175, 0.134, 5.685], [8.832, 9.319, 14.384], [0.434, 5.36, 7.084], [0.163, 8.031, 6.391], [10.252, 8.529, 9.58], [0.6, 9.345, 10.662], [4.948, 5.315, 10.392], [2.543, 3.088, 13.506], [0.928, 6.899, 7.297], [2.892, 5.455, 8.875], [7.207, 5.324, 6.359], [6.611, 1.043, 14.274], [0.917, 6.006, 15.349], [4.953, 6.488, 12.833], [2.07, 9.801, 16.567], [0.094, 2.71, 17.09], [1.528, 0.172, 20.588], [10.273, 8.278, 22.598], [6.475, 4.124, 18.117], [6.862, 7.963, 17.389], [3.276, 1.589, 21.071], [1.89, 6.758, 16.512], [10.34, 1.291, 18.623], [6.777, 0.219, 22.543], [4.161, 8.077, 14.883], [10.274, 6.838, 21.074], [6.954, 7.535, 15.18], [6.971, 1.31, 18.476], [8.644, 5.093, 18.427], [5.024, 7.952, 20.784], [6.744, 6.568, 18.983], [1.529, 10.306, 18.534], [7.79, 1.197, 15.417], [5.025, 9.425, 22.173], [8.536, 5.424, 20.588], [3.275, 0.22, 22.544], [8.522, 7.95, 20.786], [3.529, 2.566, 15.248], [3.144, 1.31, 19.008], [8.655, 3.345, 17.083], [6.771, 8.278, 22.601], [5.025, 2.703, 20.781], [6.776, 5.468, 22.543], [5.025, 4.175, 22.172], [1.474, 5.466, 18.351], [5.24, 9.293, 16.967], [10.278, 5.469, 22.548], [3.275, 5.47, 22.546], [3.276, 8.28, 22.599], [8.536, 0.172, 20.588], [1.527, 5.422, 20.589], [10.277, 0.218, 22.546], [3.459, 8.152, 16.852], [2.153, 2.398, 16.783], [8.525, 2.701, 20.786], [3.28, 4.09, 18.417], [3.202, 6.636, 18.861], [10.099, 6.833, 14.894], [1.524, 7.95, 20.788], [6.896, 5.053, 15.148], [5.221, 6.019, 14.897], [3.274, 6.84, 21.073], [6.773, 6.839, 21.074], [1.525, 9.425, 22.174], [5.054, 6.661, 16.944], [0.08, 3.934, 18.673], [2.43, 0.846, 14.485], [5.03, 0.176, 20.588], [10.277, 3.028, 22.595], [8.526, 9.424, 22.173], [6.773, 3.029, 22.597], [1.528, 2.701, 20.784], [1.528, 4.174, 22.173], [8.692, 10.252, 18.56], [3.277, 3.028, 22.598], [4.712, 1.928, 17.28], [4.894, 5.32, 18.522], [6.774, 1.591, 21.073], [10.265, 6.404, 18.918], [8.265, 9.488, 16.799], [8.528, 4.174, 22.173], [5.023, 0.112, 18.46], [6.86, 9.3, 18.933], [6.725, 2.56, 16.866], [10.276, 1.587, 21.072], [5.026, 5.425, 20.587], [5.934, 4.153, 12.568], [5.52, 2.032, 14.971], [3.333, 9.292, 18.625], [8.291, 6.389, 16.992], [0.612, 4.7, 16.332], [3.299, 2.534, 18.001], [4.884, 9.096, 13.927], [4.16, 7.696, 12.007], [7.868, 6.209, 15.498], [8.928, 10.451, 15.518], [6.213, 9.945, 14.258], [10.402, 9.243, 18.736], [7.4, 8.877, 14.566], [0.891, 9.117, 14.362], [1.793, 5.554, 14.035], [2.6, 1.434, 12.815], [10.075, 8.365, 14.455]]}, "structure_after_r2SCAN": {"cell_angstrom": [10.5, 10.5, 28.0], "elements": "O O O O O Si Si O Si Si Si Si O O O O O O Si O O O Si O Si Si O Si Si O O O O O O Si O O O O Si O O O O Si Si Si O O O Si Si Si O O O O O O O Si O O O Si O O Si Si O O Hf O O O Hf Hf O O O O Hf O O Hf O O Hf O Hf O O O Hf O O O O O Hf Hf O O O O O O O Hf O O O O O O O Hf Hf Hf Hf O O O O O Hf O O Hf Hf O O Hf Hf O O Hf Hf O Hf Hf O O O O O O Be Be Be Be Be O O Be O O Be Be", "tags": "0001110111010010110000111011001110100011000101001010110000100111100011111221121121211121112222111222211222222112111211222111222222121121121112211111111111111111", "positions_angstrom": [[0.65, 7.372, 8.852], [7.923, 1.244, 9.081], [8.606, 9.774, 6.068], [4.18, 4.677, 15.282], [2.8, 4.889, 11.431], [8.199, 6.566, 10.103], [7.054, 9.508, 6.511], [7.181, 6.406, 11.358], [8.268, 2.771, 9.389], [5.823, 5.618, 11.674], [3.577, 5.791, 7.443], [4.496, 10.582, 11.32], [9.646, 9.429, 8.376], [1.666, 3.479, 5.516], [8.998, 7.932, 10.352], [0.365, 2.667, 7.614], [0.462, 4.336, 12.205], [4.803, 9.212, 12.281], [6.63, 6.561, 7.246], [2.725, 1.775, 7.138], [2.504, 6.864, 6.844], [7.392, 6.573, 8.691], [1.407, 10.611, 15.024], [1.541, 1.163, 11.766], [7.135, 3.202, 12.025], [6.426, 0.661, 8.818], [5.671, 0.404, 10.233], [9.673, 4.145, 11.302], [10.016, 9.482, 6.808], [9.395, 3.806, 5.743], [9.643, 2.893, 10.254], [9.289, 5.383, 10.322], [4.177, 1.273, 12.338], [0.58, 0.2, 6.625], [7.081, 1.71, 12.636], [1.262, 1.297, 7.627], [8.175, 3.65, 8.056], [7.003, 2.709, 5.817], [7.064, 3.243, 10.409], [3.371, 7.366, 10.792], [0.353, 3.848, 6.468], [1.536, 0.612, 9.056], [5.041, 6.431, 7.535], [3.21, 10.066, 10.521], [3.737, 4.37, 6.697], [1.952, 4.585, 12.73], [5.783, 1.675, 6.126], [3.136, 2.977, 6.132], [8.54, 3.884, 12.446], [4.432, 2.27, 5.399], [10.578, 0.952, 15.661], [7.929, 3.869, 6.47], [3.449, 5.848, 10.324], [1.682, 0.111, 10.581], [6.676, 9.743, 8.084], [6.801, 7.912, 6.341], [5.627, 1.62, 7.761], [6.175, 0.134, 5.685], [8.946, 9.544, 14.158], [0.434, 5.36, 7.084], [0.163, 8.031, 6.391], [10.278, 8.55, 9.579], [0.622, 9.369, 10.671], [5.026, 5.402, 10.313], [2.586, 3.251, 13.403], [0.928, 6.899, 7.297], [2.892, 5.455, 8.875], [7.207, 5.324, 6.359], [6.74, 1.197, 14.124], [1.09, 6.314, 15.119], [5.007, 6.603, 12.72], [2.154, 9.992, 16.383], [0.221, 3.096, 16.857], [1.696, 0.64, 20.324], [10.44, 8.745, 22.334], [6.66, 4.484, 17.983], [7.02, 8.329, 17.164], [3.443, 2.056, 20.807], [2.052, 7.06, 16.289], [10.47, 1.768, 18.425], [6.944, 0.687, 22.279], [4.28, 8.242, 14.767], [10.441, 7.305, 20.81], [7.068, 7.656, 14.878], [7.126, 1.727, 18.141], [8.812, 5.459, 18.213], [5.192, 8.42, 20.52], [6.912, 6.996, 18.746], [1.677, 10.798, 18.26], [7.934, 1.446, 15.222], [5.192, 9.893, 21.909], [8.703, 5.891, 20.325], [3.442, 0.687, 22.28], [8.689, 8.417, 20.523], [3.672, 2.76, 15.078], [3.343, 1.759, 18.782], [8.802, 3.729, 16.808], [6.938, 8.746, 22.337], [5.192, 3.171, 20.517], [6.944, 5.936, 22.279], [5.192, 4.642, 21.908], [1.611, 5.868, 18.096], [5.371, 9.62, 16.772], [10.445, 5.936, 22.284], [3.442, 5.938, 22.282], [3.443, 8.747, 22.335], [8.703, 0.64, 20.325], [1.695, 5.89, 20.325], [10.444, 0.685, 22.282], [3.594, 8.467, 16.785], [2.263, 2.656, 16.627], [8.693, 3.168, 20.522], [3.401, 4.504, 18.183], [3.367, 7.089, 18.586], [10.299, 7.124, 14.638], [1.692, 8.418, 20.524], [6.89, 5.113, 15.218], [5.245, 6.254, 14.769], [3.441, 7.307, 20.809], [6.94, 7.307, 20.81], [1.693, 9.892, 21.91], [5.222, 6.962, 16.76], [0.199, 4.354, 18.429], [2.582, 1.043, 14.39], [5.197, 0.644, 20.324], [10.444, 3.496, 22.332], [8.693, 9.891, 21.909], [6.941, 3.497, 22.333], [1.695, 3.168, 20.52], [1.695, 4.642, 21.909], [8.805, 10.708, 18.283], [3.445, 3.496, 22.334], [4.849, 2.377, 17.021], [5.072, 5.65, 18.304], [6.942, 2.058, 20.809], [10.424, 6.834, 18.652], [8.443, 9.738, 16.583], [8.696, 4.642, 21.909], [5.218, 0.542, 18.199], [7.017, 9.714, 18.693], [6.872, 3.1, 16.478], [10.444, 2.055, 20.808], [5.194, 5.892, 20.323], [5.978, 4.236, 12.52], [5.662, 2.253, 14.738], [3.485, 9.768, 18.428], [8.428, 6.69, 16.747], [0.77, 5.022, 16.11], [3.449, 2.953, 17.767], [5.0, 9.256, 13.837], [4.225, 7.816, 11.915], [7.854, 6.346, 15.369], [9.059, 10.675, 15.3], [6.336, 10.104, 14.142], [10.552, 9.751, 18.517], [7.542, 9.015, 14.283], [1.012, 9.401, 14.105], [1.956, 5.789, 13.835], [2.657, 1.579, 12.731], [10.216, 8.621, 14.187]]}, "run_times": ["melt and quench of 2 cells with the learned potential PET-MAD, 64 runs (160 atoms): 2,552 to 5,423 s each on 4 vCPUs (AMD EPYC, Intel Xeon).", "r²SCAN relaxation, 127 runs (160 atoms): 100 to 763 s each on 16 vCPUs (AMD EPYC, Intel Xeon).", "HSE06 single point, 4 runs (160 atoms): 381 to 795 s each on 16 vCPUs (AMD EPYC, Intel Xeon)."]}